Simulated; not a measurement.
{"formula": "Ca2AuGa12", "space_group": "P4/mmm", "property": "Bader charges", "method": {"name": "r²SCAN, with Bader's analysis of the density", "program": "our DFT code", "known_error": "In our tests on over 100 crystals, our DFT code's and VASP's mean charges of an element differed by 0.01 e in the median, and by about 0.3 e at most, in perchlorates, where our DFT code's match a calculation with all the electrons."}, "notes": ["Sites are numbered by element in the order of the structure's list, and are given only where an element's atoms differ by 0.05 e or more.", "A Bader charge is not an oxidation state: in a salt it's usually smaller, and in an alloy it also counts how the atoms share the space.", "Our own script averages the atoms' charges, and gives any maximum of the density on a bond between two like atoms of a non-metal or metalloid to those atoms.", "Electrons between the atoms, as in an electride, count as an atom's unless the density has a maximum there.", "The values leave out spin–orbit coupling."], "structure": {"cell": {"a": 4.297, "c": 15.962}, "sites": [["Ca", "2g", 0, 0, 0.2521], ["Au", "1a", 0, 0, 0], ["Ga", "2h", 0.5, 0.5, 0.1843], ["Ga", "2h", 0.5, 0.5, 0.3376], ["Ga", "4i", 0, 0.5, 0.094], ["Ga", "4i", 0, 0.5, 0.4233]], "relaxed_in": "r²SCAN", "starting_structure": "a calculated one from the Alexandria database"}, "values": {"mean_charges_e": {"Ca": 1.39, "Au": -1.21, "Ga": -0.13}, "charges_of_unlike_sites_e": {"Ga1": -0.55, "Ga2": -0.47, "Ga3": 0.19, "Ga4": -0.08}, "mean_basin_volumes_Å3": {"Ca": 14.7, "Au": 23.9, "Ga": 20.1}}, "ground_state": {"method": "r²SCAN", "program": "our DFT code", "energy_above_hull_meV_per_atom": 12, "magnetic_order": "none"}, "notes_on_the_results": {"notes": ["The remaining notes are on the crystal's structure and ground state.", "The crystal's relaxation began in space group P4/nbm with 30 atoms in the primitive cell, and ended within 0.03 Å of the higher symmetry of space group P4/mmm."]}, "run_times": {"this_property": ["Our DFT code, r²SCAN single point with Bader charges (15 atoms, 288 k-points): 88 s on 4 vCPUs (Intel Xeon)."]}}